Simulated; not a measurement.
{"formula": "Sc8TiGa2", "space_group": "C2/m", "property": "magnetic moments under pressure", "method": {"name": "r²SCAN, from cells of slightly less and more volume with the shape and atoms relaxed, at 0 K", "program": "dft", "known_error": "In our tests of r²SCAN on three strongly magnetic metals, the net moment's fall with pressure was within 12% of the measured one in two of them, but three times too small in YFe₂, and in 29 crystals whose d ln m/d ln V was 1 or more, another meta-GGA found no magnetic order in half, and typically differed by a factor of two in the rest."}, "notes": ["The remaining notes are on the crystal's structure and ground state.", "r²SCAN can give a metal moments that are too large, or that the real one lacks, and can choose the wrong order."], "values": {"log_moment_slope_with_log_volume": 1.39, "hydrostatic_bulk_modulus_GPa": 65.2}, "structure": {"cell": {"a": 14.83, "b": 4.795, "c": 7.632, "beta": 117.26}, "sites": [["Sc", "4i", 0.1045, 0, 0.4591], ["Sc", "4i", 0.1828, 0, 0.9511], ["Sc", "4i", 0.3531, 0, 0.794], ["Sc", "4i", 0.4446, 0, 0.27], ["Ti", "2a", 0, 0, 0], ["Ga", "4i", 0.2792, 0, 0.3597]], "relaxed_in": "r²SCAN", "starting_structure": "a calculated one from the Alexandria database"}, "ground_state": {"method": "r²SCAN", "program": "dft", "energy_above_hull_meV_per_atom": 87, "magnetic_order": "antiferromagnetic"}, "notes_on_the_results": {"notes": ["With 2% less and more volume (steps of 0.02 in ln V), and the shape and atoms relaxed, in the same magnetic order, the pressure changes by +1.35 and −1.25 GPa, which is a bulk modulus of 65.2 GPa. Each 1% of volume changes a by 0.38%, b by 0.28% and c by 0.25%, and the angles too.", "The integral of the spin density's size, which is 0.41 μB per atom, changes by −2.60% when squeezed and by +2.96% when stretched, so d ln m/d ln V is 1.39."]}, "run_times": {"this_property": ["r²SCAN relaxation in a fixed cell, 9 runs (22 atoms, 192 k-points, spin-polarised): from 3.3 min (2 steps) to 6.9 min (4 steps) on 16 vCPUs (Intel Xeon), summing to 47 min."]}}